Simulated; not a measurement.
{"material": "amorphous SiO₂/largely crystalline HfO₂ with an oxide layer of 75% Ti and 25% V", "family": "dipole layers between amorphous silica and largely crystalline hafnia", "design": {"dopant": "V", "codopant": "Ti", "share": 75}, "added_cations_1e14_per_cm2": {"Ti": 5.44, "V": 1.81}, "method": "Learned potentials made this structure. NEP89 quenched the two films, and PET-MAD relaxed them, and then, with every mass set to 25 u, melted the middle of the stack at 5000 K, held it at 3200 K for 4.5 ps, cooled it to 1400 K in 9 ps and then to 100 K, and relaxed it. r²SCAN at 500 eV (PAW, Γ point, dipole correction) then relaxed it for up to 12 steps, towards 0.12 eV/Å. Atoms tagged 0 stayed where the potentials put them, and those tagged 2 moved as one body. The undoped stacks' and crystalline oxides' values were calculated beforehand in the DFT code, with the same PAW files. A threshold shift is the vacuum step of a blank, which is the same stack with a layer of HfO₂, less this stack's.", "check_against_measurements": "This method missed its check: for six elements, differences between mean shifts were 0.32 V off, where 0.25 was allowed and predicting no change gives 0.44. That supports a large change's direction, and not its size. The other quantities are unchecked. Measured with Ti alone, in other stacks: about +0.25 V for 1 nm of its oxide (Maeng et al., Applied Physics Letters 96, 082905, 2010). No measured shift was compared for V.", "limits": "There is no silicon channel, gate metal or fixed charge, and the layer was put at the interface by hand. The potentials have no explicit long-range electrostatics. PET-MAD's energies favour large dipoles more than r²SCAN's do, so it probably exaggerates differences between layers. The slab's free faces can set its gap. The melt's height is fixed by an assumed volume for each oxide, which the added thickness mostly repeats.", "note": "This is one small glass. Its step scatters from glass to glass by 0.6 to 1.2 V, depending on the layer, so only the mean of many is a prediction. A state's shares are as the DFT code divides it among the atoms, and another division would give other shares.", "zero_of_the_shifts": "The blank only adds HfO₂ to HfO₂, which should shift nothing, yet its vacuum step lies 0.26 ± 0.05 V from that of the stack with no layer, for an unknown cause. So the zero of these shifts is unsure by about that much, and those from the blank were mostly more negative than the measured ones. This layer's mean shift is negative from the blank and positive from the stack with no layer, so the calculation doesn't show which way it moves a threshold.", "threshold_shift_of_all_cells_V": {"mean": -0.18, "standard_error": 0.066, "cells": 126, "mean_from_the_stack_with_no_layer": 0.095}, "r2SCAN": {"vacuum_step_hafnia_less_silica_eV": -0.437, "slab_gap_eV": 1.788, "highest_filled_state_shares": {"O": 0.95, "Si": 0.0, "Hf": 0.05, "Ti": 0.0, "V": 0.0}, "lowest_empty_state_shares": {"O": 0.25, "Si": 0.01, "Hf": 0.0, "Ti": 0.04, "V": 0.69}, "threshold_shift_V": -1.562, "largest_force_left_eV_per_angstrom": 0.077, "dopants": {"Ti": {"effective_coordination_number": 4.19, "oxygen_bond_angstrom": 1.865, "share_of_its_oxygens_on_Si": 0.14, "share_of_its_oxygens_on_Hf": 0.64}, "V": {"effective_coordination_number": 4.27, "oxygen_bond_angstrom": 1.738, "share_of_its_oxygens_on_Si": 0.33, "share_of_its_oxygens_on_Hf": 0.33}}, "Si_O_Si_bridges": 44, "oxygens_on_one_Si": 8, "O_O_bonds": 0}, "HSE06_on_that_structure": {"vacuum_step_hafnia_less_silica_eV": -0.455, "slab_gap_eV": 2.895}, "structure_from_the_learned_potentials": {"cell_angstrom": [10.5, 10.5, 29.0], "elements": "O O O O Si O O Si O O O Si O O Si O O Si O O O O O O O O O O Si O Si O Si O O Si O Si O O O O Si O Si O O Si O O Si Si Si O O Si O O O O O Si Si O Si Si O Si Si Si O O O O O O O O O O O Hf Hf O Hf Hf O O O O O O O O O O O O O Hf O Hf O Hf O O O Hf O O O O Hf O O O O O Hf O Hf O Hf Hf Hf Hf Hf Hf Hf Hf O O O Hf Hf O O Hf O O O Hf O Hf Ti O O Ti Ti O O O O O V O Ti O O O O Ti V O O O Ti O O", "tags": "1011110101001111001100110100100110001000100101010101011100000001010010011121111122212121112221212222221212111222111122121121111121221222222211121111111111111111111111111", "positions_angstrom": [[0.984, 1.862, 9.804], [8.316, 8.392, 5.342], [3.596, 3.543, 11.414], [1.943, 2.447, 13.196], [0.041, 2.843, 10.677], [6.238, 3.762, 10.287], [6.318, 6.711, 5.164], [2.247, 3.752, 12.269], [1.421, 1.264, 5.417], [6.228, 0.846, 10.347], [6.534, 1.057, 5.842], [5.37, 5.598, 5.855], [4.425, 9.388, 10.035], [4.242, 5.339, 9.648], [8.813, 9.24, 12.895], [10.072, 1.951, 11.959], [9.181, 1.003, 5.484], [1.27, 0.757, 8.714], [7.826, 10.406, 12.35], [7.119, 2.481, 12.338], [0.269, 9.429, 5.618], [5.67, 9.144, 5.65], [8.423, 7.786, 12.192], [3.114, 7.504, 8.836], [2.613, 5.385, 7.458], [8.143, 5.022, 12.214], [7.86, 4.992, 8.02], [8.038, 2.604, 7.2], [4.821, 4.432, 10.832], [3.978, 0.631, 5.618], [2.709, 4.539, 6.074], [9.117, 6.165, 10.028], [2.912, 8.782, 9.831], [3.137, 3.019, 6.371], [5.168, 0.045, 7.916], [8.206, 8.943, 8.242], [1.683, 9.816, 9.409], [0.126, 0.5, 6.001], [1.202, 4.577, 5.482], [2.591, 0.856, 7.787], [7.019, 4.016, 15.53], [9.595, 8.329, 7.664], [6.825, 8.054, 5.925], [5.594, 4.941, 12.203], [2.78, 1.459, 6.286], [1.038, 3.988, 11.215], [8.992, 4.563, 5.68], [9.006, 6.342, 11.655], [10.44, 6.802, 5.69], [9.972, 5.026, 14.497], [10.389, 5.257, 6.162], [1.469, 8.933, 12.548], [3.793, 6.082, 8.299], [10.42, 9.611, 12.386], [9.423, 3.579, 9.761], [6.6, 0.94, 11.944], [3.939, 5.173, 5.186], [8.042, 10.459, 7.677], [7.034, 8.044, 7.554], [0.086, 0.824, 7.613], [4.993, 6.322, 7.256], [9.786, 8.22, 6.048], [7.77, 4.099, 6.67], [7.245, 9.19, 9.589], [9.235, 4.966, 8.889], [5.788, 10.086, 9.413], [6.305, 4.276, 6.012], [5.329, 0.082, 6.293], [6.906, 3.998, 11.797], [7.97, 1.132, 6.565], [10.423, 5.112, 7.797], [2.292, 8.329, 11.293], [8.882, 6.066, 16.456], [8.152, 5.185, 18.88], [5.764, 7.053, 23.782], [1.437, 3.477, 16.411], [4.572, 3.234, 20.111], [10.143, 8.764, 17.919], [4.927, 3.86, 17.16], [2.074, 7.317, 19.942], [8.526, 1.802, 22.02], [1.806, 8.799, 23.409], [4.393, 0.05, 22.309], [7.479, 7.562, 19.416], [9.64, 3.552, 22.309], [8.964, 7.125, 18.275], [5.805, 5.296, 21.826], [10.062, 7.098, 20.1], [8.915, 9.25, 14.508], [5.063, 9.0, 18.03], [8.206, 7.048, 23.835], [2.954, 0.049, 23.833], [3.278, 5.3, 22.021], [2.579, 0.664, 15.71], [0.513, 7.052, 23.781], [1.697, 3.512, 19.752], [5.764, 3.549, 23.784], [0.556, 8.798, 21.824], [2.954, 3.549, 23.837], [1.806, 5.299, 23.409], [8.205, 0.049, 23.833], [7.058, 8.798, 23.41], [4.904, 1.387, 18.027], [1.807, 1.797, 23.409], [2.046, 0.098, 19.966], [0.555, 5.3, 21.822], [6.67, 6.583, 15.058], [9.118, 10.072, 16.403], [2.375, 1.669, 18.144], [3.277, 1.801, 22.02], [8.528, 8.799, 22.02], [8.526, 5.3, 22.019], [5.946, 8.23, 16.258], [5.074, 1.768, 15.108], [10.031, 0.038, 20.202], [4.567, 0.038, 20.158], [8.205, 3.551, 23.836], [5.804, 1.791, 21.827], [0.772, 8.934, 19.649], [0.554, 1.791, 21.825], [3.633, 7.322, 18.534], [4.708, 7.332, 20.132], [7.057, 1.798, 23.411], [6.178, 8.873, 19.802], [4.054, 0.358, 14.268], [1.206, 5.529, 19.81], [3.473, 3.439, 18.521], [0.709, 1.628, 19.626], [4.392, 3.551, 22.313], [5.989, 1.608, 19.776], [2.954, 7.049, 23.834], [5.805, 8.797, 21.826], [2.495, 9.032, 18.14], [9.643, 0.05, 22.307], [7.057, 5.299, 23.411], [3.277, 8.8, 22.019], [0.514, 3.551, 23.778], [4.392, 7.051, 22.31], [5.764, 0.051, 23.782], [0.513, 0.05, 23.781], [1.37, 6.115, 15.552], [6.232, 2.25, 16.535], [7.181, 0.078, 19.784], [9.643, 7.05, 22.307], [3.426, 0.06, 18.626], [4.745, 6.719, 16.856], [0.01, 0.908, 17.592], [5.254, 5.152, 15.79], [1.264, 1.618, 16.389], [9.642, 3.173, 20.0], [9.41, 3.519, 17.145], [4.956, 9.306, 15.005], [0.018, 1.05, 14.898], [2.166, 5.11, 13.181], [0.953, 6.101, 13.872], [10.446, 6.296, 12.353], [0.233, 4.865, 16.401], [4.178, 4.81, 14.646], [7.171, 2.691, 18.522], [7.659, 0.832, 16.415], [2.173, 10.322, 13.073], [0.66, 1.12, 13.218], [8.632, 3.649, 18.639], [5.235, 0.565, 12.686], [2.953, 5.39, 18.567], [1.435, 7.83, 13.721], [8.083, 5.409, 15.034], [7.804, 8.576, 16.943], [0.244, 5.694, 18.067]]}, "structure_after_r2SCAN": {"cell_angstrom": [10.5, 10.5, 29.0], "elements": "O O O O Si O O Si O O O Si O O Si O O Si O O O O O O O O O O Si O Si O Si O O Si O Si O O O O Si O Si O O Si O O Si Si Si O O Si O O O O O Si Si O Si Si O Si Si Si O O O O O O O O O O O Hf Hf O Hf Hf O O O O O O O O O O O O O Hf O Hf O Hf O O O Hf O O O O Hf O O O O O Hf O Hf O Hf Hf Hf Hf Hf Hf Hf Hf O O O Hf Hf O O Hf O O O Hf O Hf Ti O O Ti Ti O O O O O V O Ti O O O O Ti V O O O Ti O O", "tags": "1011110101001111001100110100100110001000100101010101011100000001010010011121111122212121112221212222221212111222111122121121111121221222222211121111111111111111111111111", "positions_angstrom": [[1.002, 1.882, 9.775], [8.316, 8.392, 5.342], [3.669, 3.494, 11.297], [2.025, 2.458, 13.093], [0.072, 2.868, 10.655], [6.305, 3.812, 10.212], [6.318, 6.711, 5.164], [2.336, 3.758, 12.169], [1.421, 1.264, 5.417], [6.322, 0.894, 10.223], [6.534, 1.057, 5.842], [5.37, 5.598, 5.855], [4.45, 9.404, 10.025], [4.258, 5.385, 9.657], [8.897, 9.247, 12.738], [10.104, 1.968, 11.917], [9.181, 1.003, 5.484], [1.27, 0.757, 8.714], [7.94, 10.445, 12.212], [7.19, 2.498, 12.244], [0.269, 9.429, 5.618], [5.67, 9.144, 5.65], [8.429, 7.82, 12.046], [3.148, 7.535, 8.761], [2.613, 5.385, 7.458], [8.192, 5.048, 12.17], [7.86, 4.992, 8.02], [8.038, 2.604, 7.2], [4.879, 4.437, 10.78], [3.978, 0.631, 5.618], [2.709, 4.539, 6.074], [9.117, 6.194, 9.969], [2.945, 8.784, 9.785], [3.137, 3.019, 6.371], [5.168, 0.045, 7.916], [8.206, 8.943, 8.242], [1.701, 9.824, 9.41], [0.126, 0.5, 6.001], [1.202, 4.577, 5.482], [2.591, 0.856, 7.787], [7.162, 3.879, 15.241], [9.595, 8.329, 7.664], [6.825, 8.054, 5.925], [5.642, 4.927, 12.159], [2.78, 1.459, 6.286], [1.101, 4.0, 11.141], [8.992, 4.563, 5.68], [9.049, 6.38, 11.589], [10.44, 6.802, 5.69], [10.185, 4.88, 14.266], [10.389, 5.257, 6.162], [1.52, 8.902, 12.435], [3.793, 6.082, 8.299], [10.493, 9.584, 12.209], [9.423, 3.595, 9.771], [6.702, 0.959, 11.821], [3.939, 5.173, 5.186], [8.042, 10.459, 7.677], [7.034, 8.044, 7.554], [0.086, 0.824, 7.613], [4.993, 6.322, 7.256], [9.786, 8.22, 6.048], [7.77, 4.099, 6.67], [7.252, 9.169, 9.588], [9.235, 4.966, 8.889], [5.813, 10.09, 9.394], [6.305, 4.276, 6.012], [5.329, 0.082, 6.293], [6.961, 4.015, 11.732], [7.97, 1.132, 6.565], [10.423, 5.112, 7.797], [2.336, 8.242, 11.209], [9.041, 5.93, 16.18], [8.301, 5.042, 18.585], [5.991, 6.908, 23.515], [1.607, 3.341, 16.152], [4.799, 3.098, 19.854], [10.344, 8.619, 17.666], [5.139, 3.746, 16.928], [2.278, 7.176, 19.663], [8.754, 1.657, 21.752], [2.034, 8.654, 23.141], [4.62, -0.095, 22.042], [7.697, 7.41, 19.186], [9.868, 3.407, 22.042], [9.154, 6.978, 18.015], [6.032, 5.152, 21.559], [10.274, 6.954, 19.828], [9.032, 9.2, 14.332], [5.277, 8.841, 17.756], [8.433, 6.903, 23.567], [3.181, -0.096, 23.565], [3.505, 5.155, 21.753], [2.714, 0.472, 15.505], [0.74, 6.907, 23.513], [1.923, 3.376, 19.518], [5.991, 3.404, 23.516], [0.783, 8.653, 21.556], [3.182, 3.404, 23.569], [2.033, 5.154, 23.141], [8.432, -0.096, 23.565], [7.286, 8.654, 23.142], [5.101, 1.254, 17.772], [2.034, 1.652, 23.141], [2.258, -0.033, 19.702], [0.782, 5.155, 21.555], [6.821, 6.438, 14.786], [9.274, 9.954, 16.235], [2.572, 1.553, 17.895], [3.504, 1.656, 21.752], [8.756, 8.654, 21.752], [8.753, 5.156, 21.751], [6.128, 8.083, 15.997], [5.204, 1.604, 14.933], [10.25, -0.102, 19.944], [4.781, -0.111, 19.889], [8.432, 3.406, 23.568], [6.032, 1.646, 21.559], [0.978, 8.791, 19.39], [0.781, 1.646, 21.557], [3.829, 7.182, 18.272], [4.918, 7.185, 19.852], [7.284, 1.653, 23.143], [6.389, 8.719, 19.535], [4.187, 0.208, 14.083], [1.404, 5.387, 19.545], [3.686, 3.314, 18.294], [0.916, 1.501, 19.395], [4.619, 3.406, 22.045], [6.201, 1.447, 19.524], [3.182, 6.904, 23.566], [6.032, 8.652, 21.558], [2.7, 8.905, 17.87], [9.87, -0.094, 22.04], [7.284, 5.154, 23.143], [3.504, 8.655, 21.752], [0.741, 3.406, 23.511], [4.62, 6.906, 22.042], [5.992, -0.094, 23.514], [0.74, -0.095, 23.513], [1.495, 6.048, 15.395], [6.403, 2.128, 16.305], [7.393, -0.073, 19.484], [9.87, 6.905, 22.04], [3.624, -0.074, 18.369], [4.887, 6.595, 16.55], [0.186, 0.801, 17.391], [5.384, 5.012, 15.53], [1.448, 1.488, 16.202], [9.85, 3.055, 19.71], [9.545, 3.365, 16.83], [5.14, 9.17, 14.752], [0.157, 0.971, 14.736], [2.322, 5.176, 12.984], [1.076, 6.089, 13.742], [10.494, 6.354, 12.255], [0.374, 4.69, 16.159], [4.244, 4.579, 14.468], [7.366, 2.564, 18.282], [7.821, 0.708, 16.218], [2.262, 10.297, 12.882], [0.77, 1.107, 13.078], [8.819, 3.52, 18.361], [5.332, 0.527, 12.503], [3.139, 5.252, 18.298], [1.487, 7.85, 13.653], [8.227, 5.269, 14.761], [7.982, 8.423, 16.709], [0.386, 5.498, 17.828]]}, "run_times": ["melt and quench of 2 cells with the learned potential PET-MAD, 64 runs (169 atoms): 1,965 to 6,290 s each on 4 vCPUs (AMD EPYC, Intel Xeon).", "r²SCAN relaxation, 128 runs (169 atoms): 113 to 1,026 s each on 16 vCPUs (AMD EPYC, Intel Xeon).", "HSE06 single point, 4 runs (169 atoms): 698 to 1,092 s each on 16 vCPUs (AMD EPYC, Intel Xeon)."]}